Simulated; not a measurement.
{"formula": "LiBa5GaN3F5", "space_group": "Pnma", "property": "electric field gradients and quadrupole couplings", "method": {"name": "r²SCAN", "program": "dft", "known_error": "In our tests on 74 crystals, 83 quadrupole couplings of various elements lay typically 10% from the measured ones, and within 25% four times in five, though small ones can be far off."}, "notes": ["The gradients are for atoms at rest. Vzz is the tensor's principal value of largest size. A coupling is the size of eQVzz/h, for the isotope's tabulated quadrupole moment Q (Stone, IAEA, INDC(NDS)-0833, 2021). A site's number counts its element's sites in the structure's order.", "The remaining notes are on the crystal's structure and ground state.", "The gap in r²SCAN is typically 20 to 30% too narrow, by our tests."], "caution": "Some of these results are doubtful; see the notes after them.", "structure": {"cell": {"a": 15.386, "b": 5.701, "c": 12.192}, "sites": [["Li", "4c", 0.0486, 0.25, 0.0955], ["Ba", "4c", 0.0106, 0.25, 0.3779], ["Ba", "4c", 0.0637, 0.25, 0.8176], ["Ba", "4c", 0.245, 0.25, 0.2217], ["Ba", "4c", 0.3354, 0.25, 0.8672], ["Ba", "4c", 0.3443, 0.25, 0.5301], ["Ga", "4c", 0.1414, 0.25, 0.5758], ["N", "4c", 0.0205, 0.25, 0.6013], ["N", "4c", 0.1853, 0.25, 0.4282], ["N", "4c", 0.2185, 0.25, 0.6978], ["F", "4a", 0, 0, 0], ["F", "4c", 0.1735, 0.25, 0.0095], ["F", "4c", 0.4065, 0.25, 0.3141], ["F", "8d", 0.089, 0.0127, 0.1993]], "relaxed_in": "r²SCAN", "starting_structure": "a calculated one from the Materials Project"}, "values": {"sites": {"Li": {"Vzz_1e21_V_per_m2": 0.181, "asymmetry": 0.07, "isotope": "7Li", "quadrupole_coupling_size_MHz": 0.175, "highest_NQR_line_MHz": 0.088}, "Ba1": {"Vzz_1e21_V_per_m2": 15.7, "asymmetry": 0.26, "isotope": "137Ba", "quadrupole_coupling_size_MHz": 89.5, "highest_NQR_line_MHz": 45.2}, "Ba2": {"Vzz_1e21_V_per_m2": -11.9, "asymmetry": 0.98, "isotope": "137Ba", "quadrupole_coupling_size_MHz": 67.6, "highest_NQR_line_MHz": 38.9}, "Ba3": {"Vzz_1e21_V_per_m2": 8.75, "asymmetry": 0.42, "isotope": "137Ba", "quadrupole_coupling_size_MHz": 49.9, "highest_NQR_line_MHz": 25.7}, "Ba4": {"Vzz_1e21_V_per_m2": 7.38, "asymmetry": 0.23, "isotope": "137Ba", "quadrupole_coupling_size_MHz": 42.1, "highest_NQR_line_MHz": 21.3}, "Ba5": {"Vzz_1e21_V_per_m2": 11.2, "asymmetry": 0.8, "isotope": "137Ba", "quadrupole_coupling_size_MHz": 63.7, "highest_NQR_line_MHz": 35.0}, "Ga": {"Vzz_1e21_V_per_m2": 20.1, "asymmetry": 0.1, "Vzz_axis": "along b", "isotope": "69Ga", "quadrupole_coupling_size_MHz": 83.1, "highest_NQR_line_MHz": 41.6}, "N1": {"Vzz_1e21_V_per_m2": -4.52, "asymmetry": 0.56, "isotope": "14N", "quadrupole_coupling_size_MHz": 2.24, "highest_NQR_line_MHz": 1.99}, "N2": {"Vzz_1e21_V_per_m2": -3.54, "asymmetry": 0.57, "isotope": "14N", "quadrupole_coupling_size_MHz": 1.75, "highest_NQR_line_MHz": 1.56}, "N3": {"Vzz_1e21_V_per_m2": -3.58, "asymmetry": 0.61, "isotope": "14N", "quadrupole_coupling_size_MHz": 1.77, "highest_NQR_line_MHz": 1.59}, "F1": {"Vzz_1e21_V_per_m2": -1.01, "asymmetry": 0.62}, "F2": {"Vzz_1e21_V_per_m2": 0.28, "asymmetry": 0.66}, "F3": {"Vzz_1e21_V_per_m2": 0.58, "asymmetry": 0.36}, "F4": {"Vzz_1e21_V_per_m2": -1.05, "asymmetry": 0.48}}}, "ground_state": {"method": "r²SCAN", "program": "dft", "energy_above_hull_meV_per_atom": 0, "magnetic_order": "none"}, "notes_on_the_results": {"notes": ["By Löwdin's projections, Ga's p orbital along the axis of Vzz holds 0.55 electrons, and the two across it 0.58 each on average. These counts move charge from anions to cations, so they compare only between sites with like neighbours, and to about 0.03 electron. In our tests an imbalance of under 0.2 electron followed the gradient poorly.", "Where the asymmetry is near 1, Vzz's sign and axis say little."]}, "run_times": {"this_property": ["r²SCAN single point with electric field gradients (60 atoms, 40 k-points): 73 s on 16 vCPUs (Intel Xeon).", "r²SCAN single point (60 atoms, 40 k-points): 1.9 min on 16 vCPUs (Intel Xeon).", "Together these used 49 vCPU-minutes."]}}